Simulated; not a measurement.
{"formula": "NdMnSi2", "space_group": "Cmcm", "property": "electric field gradients and quadrupole couplings", "method": {"name": "r²SCAN", "program": "our DFT code", "known_error": "In our tests on 74 crystals, none a known magnet or with a U, 83 quadrupole couplings lay typically 10% from the measured ones, but small ones can be far off, and in four salts with nearly degenerate d orbitals Fe's Mössbauer splittings were mostly 1.6 to 3 times too large."}, "notes": ["The gradients are for atoms at rest. Vzz is the tensor's principal value of largest size. A coupling is the size of eQVzz/h, for the isotope's tabulated quadrupole moment Q (Stone, IAEA, INDC(NDS)-0833, 2021). A site's number counts its element's sites in the structure's order.", "The gradients are those of the magnetic state, whose order, uneven filling of the orbitals or slight distortion can give a site a gradient or an asymmetry that the structure's symmetry forbids. Where it makes a site's atoms differ, the largest is given. An NQR line leaves out the hyperfine field of that order, which would split it.", "In our tests on five metals of lanthanides with 4f in the core, each relaxed in both codes, our DFT code's and VASP's gradients at atoms other than the lanthanide and Pt differed by up to a quarter, and small ones and their asymmetries by more.", "Any hyperfine field from the 4f moments of Nd is left out.", "The remaining notes are on the crystal's structure and ground state.", "Nd is calculated as trivalent, with its 4f electrons held in the core, so their moment and levels are left out. Its PAW file is pslibrary's, regenerated with an added f projector that was set by agreement with VASP.", "r²SCAN can give a metal moments that are too large, or that the real one lacks, and can choose the wrong order."], "caution": "Some of these results are doubtful; see the notes after them.", "structure": {"cell": {"a": 4.156, "b": 17.523, "c": 4.071}, "sites": [["Nd", "4c", 0, 0.1001, 0.25], ["Mn", "4c", 0, 0.7505, 0.25], ["Si", "4c", 0, 0.3274, 0.25], ["Si", "4c", 0, 0.4654, 0.25]], "relaxed_in": "r²SCAN", "starting_structure": "a calculated one from the Materials Project"}, "values": {"sites": {"Nd": {"Vzz_1e21_V_per_m2": null}, "Mn": {"Vzz_1e21_V_per_m2": 0.73, "asymmetry": 0.68, "Vzz_axis": "at 59° to its shortest bond (to Si)", "isotope": "55Mn", "quadrupole_coupling_size_MHz": 5.84, "highest_NQR_line_MHz": 1.63}, "Si1": {"Vzz_1e21_V_per_m2": 3.51, "asymmetry": 0.11}, "Si2": {"Vzz_1e21_V_per_m2": -2.19, "asymmetry": 0.83}}}, "ground_state": {"method": "r²SCAN", "program": "our DFT code", "energy_above_hull_meV_per_atom": 0, "magnetic_order_without_4f_moments": "antiferromagnetic"}, "notes_on_the_results": {"notes": ["In 10²¹ V/m², Vzz comes out as −2.59 (asymmetry 0.61) at Nd. That isn't given as a value, since the 4f electrons are frozen as a round shell, which leaves out their own gradient.", "By Löwdin's projections, Mn's d orbitals hold 5.72 electrons, and dxy + dx²−y² − (dxz + dyz)/2 − dz² is +0.02, with z along the axis of Vzz. These counts move charge from anions to cations, so they compare only between sites with like neighbours, and to about 0.03 electron. A positive imbalance makes Vzz more positive, but uneven p orbitals, which aren't counted, often outweigh it.", "At Si1 and Si2, a coarser mesh of k-points may change the gradient by up to a quarter, or by 0.04 × 10²¹ V/m² where it is small.", "Where the asymmetry is near 1, Vzz's sign and axis say little.", "The remaining notes are on the crystal's structure and ground state.", "In its magnetic order, a distortion shifts atoms by up to 0.04 Å, which is averaged out in the structure that is given."]}, "run_times": {"this_property": ["Our DFT code, r²SCAN single point with electric field gradients, 2 runs (16 atoms, spin-polarised): 27 s (294 k-points) and 63 s (616 k-points) on 16 vCPUs (AMD EPYC).", "Our DFT code, r²SCAN single point (16 atoms, 384 k-points, spin-polarised): 64 s on 16 vCPUs (AMD EPYC).", "Together these used 41 vCPU-minutes."]}}